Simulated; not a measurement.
{"formula": "Bi6WO12", "space_group": "R-3", "property": "point defect", "of": {"defect": "W vacancy"}, "method": {"name": "r²SCAN+rVV10 supercell at one k-point, searched from several starting structures in PBEsol, corrected for its size, and set against HSE06's band edges", "program": "VASP 6.6.1, with our DFT code for the band edges and the permittivity, and pydefect 0.10.1 for the correction"}, "notes": ["Charges from +4 to −6 were calculated, in a supercell of 76 atoms whose images lie 10.4 Å apart. There, at one mean-value k-point, away from Γ, VASP relaxed 47 defect structures with PBEsol, and then, with r²SCAN+rVV10, the best at each charge that the defect held. A relaxation stops, often at its first step in the second functional, once it is predicted to gain under 4 meV more in the first or 8 meV in the second, and that gain is counted. One that runs out of steps may have up to 50 meV left. The size correction (after Kumagai and Oba) uses a static permittivity of 37 to 82 by axis.", "Only the nearest neighbours are listed, so longer bonds may be left out.", "The remaining notes are on the crystal's structure and ground state.", "Without spin–orbit coupling, a wide gap in r²SCAN+rVV10 of an oxide of Bi is typically within about 10% of the measured edge of absorption.", "With spin–orbit coupling a gap in r²SCAN+rVV10 is usually too narrow, so it needn't be nearer the real one than the gap without."], "caution": "Some of these results are doubtful; see the notes after them.", "structure": {"cell": {"a": 10.357, "c": 9.315}, "sites": [["Bi", "18f", 0.0474, 0.2407, 0.6582], ["W", "3a", 0, 0, 0], ["O", "18f", 0.0423, 0.1704, 0.8835], ["O", "18f", 0.0398, 0.2012, 0.3869]], "relaxed_in": "r²SCAN+rVV10", "starting_structure": "a calculated one from the Alexandria database"}, "values": {"stable_charges": null, "transition_levels": null}, "ground_state": {"method": "r²SCAN+rVV10", "program": "our DFT code", "energy_above_hull_meV_per_atom": 16, "magnetic_order": "none"}, "notes_on_the_results": {"notes": ["The band edges are HSE06's, by our DFT code, 3.3 eV apart. Aligned by the mean electrostatic potential, HSE06's valence-band top lies 0.45 eV below r²SCAN+rVV10's, and its conduction-band bottom 0.33 eV above r²SCAN+rVV10's, whose gap is 2.54 eV with the supercell's settings. These values leave out spin–orbit coupling, which narrows the ground state's gap by 0.53 eV. Unless it is said below, a deep level stays put while those edges move, so its depth changes by that edge's shift.", "The defect's levels aren't settled, since at a charge of +4 the whole cell rearranged. Started from the same rearrangement, the perfect supercell gains nothing that matters in PBEsol, so the rearrangement is the defect's own, and reaches too far for this cell.", "The study goes on without counting those runs of the defect, so none of the numbers below is settled. That leaves no calculated state at a charge of +4, though one there may be stable. It may lie far lower, so any formation energy below may be far too high, and any charge beyond those that were calculated is a guess. As the Fermi level rises through the gap, the defect's charge goes from +3 to +1, then −1, then −4, then −6. (+3/+1) lies 0.70 eV above the valence-band top and 2.62 eV below the conduction-band bottom. It takes more than one electron at once (negative U), and there the charge +2 lies 0.32 eV higher. (+1/−1) lies 0.90 eV above the valence-band top and 2.42 eV below the conduction-band bottom. It takes more than one electron at once, but there the charge 0 lies 0.04 eV higher, so near that a negative U isn't shown. (−1/−4) lies 0.91 eV above the valence-band top and 2.42 eV below the conduction-band bottom. It takes more than one electron at once (negative U), and there the charge −2 lies 0.04 eV higher and −3 lies 0.47 eV higher. (−4/−6) isn't settled: at a charge of −5, the search for a trapped hole found only one that has at most a quarter of its orbital on any one atom, and whose depth this method can't give. Such a carrier can still be a small polaron that one atom shares with its neighbours. By r²SCAN or r²SCAN+rVV10, with the self-interaction taken out, most that we examined had over two thirds of their orbital on seven atoms. Whatever that state's energy, the charges −4 and −6 cross 1.44 eV above the valence-band top and 1.89 eV below the conduction-band bottom. The charge of −4 may not be stable at all, since the state at a charge of −5 may lie lower.", "At a charge of −6, its 6 nearest O (at first 1.93 Å away) move about 0.55 Å outwards. At a charge of −4, its 6 nearest O (at first 1.93 Å away) move about 0.55 Å outwards. At a charge of −1, with one unpaired electron and 84% of the atoms' spin on two O, one O atom nearby moves 1.2 Å, and then has 1 O at 1.32 Å, while 6 other O atoms move 0.6 to 0.9 Å. At a charge of +1, with one unpaired electron and 77% of the atoms' spin on three O, one O atom nearby moves 1.8 Å, into the empty site, and then has 2 O at 1.38 Å. At a charge of +3, with one unpaired electron and 86% of the atoms' spin on three O, one O atom nearby moves 1.8 Å, into the empty site, and then has 2 O at 1.38 Å.", "Formation energy, not settled: 2.69 eV with the Fermi level in mid-gap (3.86 eV at the valence-band top and −7.28 eV at the conduction-band bottom), under the conditions of growth that favour the defect most, with a chemical potential, counted from the element at 0 K, of −7.09 eV for W, in equilibrium with O₂ gas at 1000 K and 1 bar, solid Bi₂O₃ from the Materials Project and solid Bi₂WO₆ from the Materials Project. Under the conditions that favour it least, it costs 3.43 eV more. Where the energy is below zero, the defect would form until it had moved the Fermi level. These energies put the crystal 16 meV per atom above its competing phases of other formulas, which is within the functional's error, so it is taken as level with them, which narrows the chemical potentials' range or fixes them.", "At a charge of +3 the defect can capture an electron from the conduction-band bottom, which frees 2.30 eV. Its luminescence isn't settled, since its levels aren't, so these numbers are only for information. The atoms then move, by 6.7 amu^½ Å in mass-weighted distance, and give 0.62 eV to phonons, so the emission peaks at 1.68 eV. Of that relaxation, 0.22 eV is the correction for the cell's size, mostly for the ions' polarisation beyond it. The motion and its forces are only those within the cell. By the forces that set off that motion, the phonons' mean energy is 50 meV, and so the Huang–Rhys factor is 12. That makes the band 0.42 eV wide at half its height in the cold, and 0.48 eV at 300 K. The two states' parabolas cross 1.1 eV up, which is the classical barrier to capture without light. Any error in HSE06's gap passes into these energies. This capture is at the level (+3/+2), 1.02 eV above the valence-band top and 2.30 eV below the conduction-band bottom. That isn't among the levels above, since the state at a charge of +2 misses being stable by 0.32 eV where it comes nearest. In that state, one O atom nearby moves 2.2 Å, into the empty site, and then has 2 O at 1.42 Å.", "At a charge of +4 and +3 at least one starting structure didn't settle, or rearranged the whole cell, and is left out. At a charge of −4 or above, the vacancy's holes can bond the anions around it in many ways. So further starting structures brought those anions together, or moved one towards the empty site. The most promising new structures, if any, were also relaxed in r²SCAN+rVV10, and count where it finds them clearly lower. A still lower one isn't ruled out. At a charge of −6 the correction for the cell's size is 2.1 eV. It takes the charge as a point, and hasn't been tested here at so high a charge, so what rests on that state is less sure than usual.", "These further numbers aren't settled. A state at a charge of +4 isn't counted, since the whole cell rearranged. A state at a charge of −5 isn't counted, since a carrier might trap itself more deeply. If they are counted, then by r²SCAN+rVV10's own states, at +4, +3, +2, +1, 0, −1, −2, −3, −4, −5 and −6, (+4/+3) lies 0.04 eV above the valence-band top, and the metastable (−5/−6) lies 1.22 eV above the valence-band top. At a charge of −5 the search for a trapped hole found one that is bound by 1.24 eV, but only 22% of it lies on its leading atom. The distortion that traps the hole costs 0.75 eV, so that its light would peak at 1.33 eV."], "on_the_method": {"known_error": "This sort of defect wasn't checked systematically, but donors' levels deeper than 0.1 eV were 0.4 eV from measured ones on average, and anion vacancies' 0.6 eV; formation energies were 0.5 eV off for Schottky and Frenkel pairs, nearly all in halides, and a like calculation of neutral oxygen vacancies was 0.8 eV off."}}, "run_times": {"this_property": ["Our DFT code, r²SCAN single point, 2 runs (19 atoms): 6 s (54 k-points) and 16 s (162 k-points) on 4 vCPUs (Intel Xeon 6975P-C).", "Our DFT code, r²SCAN single point with band energies, 3 runs (19 atoms): from 12 s (54 k-points, bands at 40 k-points) to 15 s (54 k-points, bands at 47 k-points) on 4 vCPUs, summing to 39 s.", "Our DFT code, HSE06 single point with band energies (19 atoms, 54 k-points, bands at 3 k-points): 2.0 min on 16 vCPUs (AMD EPYC).", "Our DFT code, r²SCAN DFPT Γ-point phonons, permittivity and Born charges with their ground state (19 atoms, 4×4×4 k-mesh, further k-points of its own for the field's response): 67 s on 16 vCPUs (AMD EPYC).", "pydefect, finite-size charge corrections, 66 runs: 2 to 7 s each on 4 vCPUs (AMD EPYC), summing to 3.4 min.", "Its runs, timed or not, include those on the perfect crystal, and any on an element, but not those behind its hull of competing phases."]}}